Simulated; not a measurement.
{"subject": "Diffusion of one Ta adatom at a B step (with a triangular microfacet) of Ir(111)", "series": ["Adatoms at a B step (with a triangular microfacet) of Ir(111), in which the adatom changes", "Ta adatoms at a B step (with a triangular microfacet) of metals' close-packed faces, in which the substrate's metal changes"], "substrate": "The cell has Ir₉₆ and one adatom, in 10.84 × 12.72 Å at 90°, and is 24.9 Å high. It was cut from the fcc crystal (a = 3.834 Å in r²SCAN+rVV10), with close-packed rows along x, and its lowest 48 atoms are held. The slab is the vicinal (3 3 2) face, whose straight steps have no kinks and lie only five or six rows apart. The clean slab was relaxed in each semilocal method, also from one random shake, which found nothing lower by over 0.02 eV. No other reconstruction was tried, whatever the real face does.", "method": {"r²SCAN+rVV10": "Plane-wave PAW in the DFT code, with a cutoff of 570 eV (the middle of a smooth one), 3 × 3 k-points centred on Γ, Gaussian smearing of 0.15 eV extrapolated to zero, and a dipole correction. Spin is collinear, with a free moment. Each site and saddle is converged to 0.03 eV/Å on DFT's own forces, and each saddle's DFT curvature along its path is negative or nearly zero, unless a doubt says otherwise. Forces had an SCF tolerance of 1e-6 eV an atom, which is looser than the default. Each energy had the default, and the program's search for lower electronic states.", "PBEsol": "Converged in the same way at its own lattice constant (-0.1%), with a cutoff of 420 eV. Its points began at r²SCAN+rVV10's, and it had no search of its own for other sites or paths.", "RPBE": "Converged in the same way at its own lattice constant (+1.4%), with a cutoff of 420 eV. Its points began at r²SCAN+rVV10's, and it had no search of its own for other sites or paths.", "search": "The learned potential PET-MAD-S v1.6.0 and then PET-OMAD-S v1.0.0, corrected to this case's 40 r²SCAN+rVV10 points, proposed the structures. From 19 unlike places it found 8 sites and traced 7 paths between sites, and 1 exchange with one surface atom, of which DFT followed the lowest if it came within about 0.6 eV of the hops. Every energy here is DFT's, but which sites a saddle joins, and the stability of each point in other directions, rest on that corrected potential.", "left_out": "The energies have no zero-point or thermal part, and no spin–orbit coupling. The cell is neutral, and the surface has no defects but those named."}, "known_errors": ["Against 5 measured barriers along steps, r²SCAN+rVV10's median error is 35% (0.27 eV), and against 10 measured Ehrlich–Schwoebel barriers it is 0.15 eV (120% of their mean size), with 0.68 eV the worst. PBEsol's are 39% and 136%, and RPBE's 30% and 98%. Always guessing the median measured value would err by 18% and 0.05 eV (44%), so both miss our marks. It was noticed afterwards that one measured descent probably counts from a trap at the step's brink. Counted so, r²SCAN+rVV10's median error falls to 0.10 eV (85%), which still misses. Real steps have kinks, at which descent can be easier. On flat faces, mostly of metals, r²SCAN+rVV10's barriers have a median error of 26% against 87 measurements, which misses our mark of 20%.", "Against 26 measured adsorption energies of metal atoms, nearly all on metals, r²SCAN+rVV10's median error is 26% (0.53 eV; always guessing the measured median gives 15%), and it binds too strongly in 21. That misses our mark of 10%.", "A harder search from other starts, begun on another potential, was made for 7 random cases of this sort (1 slower one had not ended, and may do worse). It changed none of 27 barriers by over 0.03 eV, and 1 more had a value in only one of the searches. Rearranged structures are only met by chance, and it met one over 0.1 eV below the usual search's lowest in none of those cases.", "In 4 random cases at steps, one more layer with a finer k-mesh and more vacuum changed barriers by a mean of 0.02 eV (4% of their mean size) and at most 0.05 eV, and adsorption energies by a mean of 0.01 eV (1% or less of their mean size) and at most 0.01 eV. It changed one case's Ehrlich–Schwoebel barriers by more, from +0.09 to -0.06 eV by a hop, and from -0.07 to -0.16 by exchange. Wider terraces weren't tried. "], "meanings": "An adsorption energy is from the clean slab and the free atom, and is negative where the atom binds. The terrace's hop runs along the step, between the first and second rows behind the edge's own. A barrier for descending counts from the lowest site at the brink, or from the terrace's if the brink has none. An Ehrlich–Schwoebel barrier is the descent's saddle less that of the terrace's hop. In an exchange the adatom takes the place of an atom of the edge, and pushes it out to the step's foot. Exchange on the terrace and along the foot isn't covered, though on some (100) faces it is the terrace's easier move.", "doubts": ["Some of these results are doubtful; see the notes after them."], "energies_eV": {"barrier for hopping on the terrace": {"r²SCAN+rVV10": 0.567, "PBEsol": 0.558, "RPBE": 0.537}, "barrier for hopping along the step's foot": {"r²SCAN+rVV10": 0.917, "PBEsol": 0.867, "RPBE": 0.78}, "barrier for descending by a hop": {"r²SCAN+rVV10": 1.041, "PBEsol": 1.009, "RPBE": 0.942}, "Ehrlich–Schwoebel barrier, by a hop": {"r²SCAN+rVV10": 0.605, "PBEsol": 0.531, "RPBE": 0.507}, "barrier for descending by exchange": {"r²SCAN+rVV10": 0.408, "PBEsol": 0.48, "RPBE": 0.426}, "Ehrlich–Schwoebel barrier, by exchange": {"r²SCAN+rVV10": -0.027, "PBEsol": 0.002, "RPBE": -0.009}, "energy at the step's foot, from the terrace": {"r²SCAN+rVV10": -1.096, "PBEsol": -1.086, "RPBE": -0.844}, "adsorption energy at the step's foot": {"r²SCAN+rVV10": -9.479, "PBEsol": -9.949, "RPBE": -8.363}}, "agreement_between_methods": ["The barrier for hopping along the step's foot spans 0.137 eV among these 3 methods, or 16% of their mean size.", "The adsorption energy at the step's foot spans 1.586 eV among these 3 methods, or 17% of their mean size.", "Of descent by a hop and descent by exchange, descent by exchange is lower in r²SCAN+rVV10, PBEsol and RPBE."], "rates_per_second": {"about": "At 25, 100, 250 and 400 °C, for crossing one copy of that saddle from the site that its barrier counts from, by transition-state theory with no tunnelling or recrossing. Every method takes r²SCAN+rVV10's prefactors, which treat the adatom alone, on a held slab, as a quantum harmonic oscillator. The prefactors haven't been checked against measurements, and an error of 0.1 eV in a barrier changes a rate 49-fold at 25 °C and 5.6-fold at 400 °C.", "hopping on the terrace": {"prefactor": "2.6e12, 2.5e12, 2.5e12, 2.5e12 (from vibrations of 3.0, 3.2 and 6.3 THz at the site, and 3.9 and 6.2 THz across the saddle)", "r²SCAN+rVV10": "6.7e2, 5.6e4, 8.8e6, 1.4e8", "PBEsol": "9.4e2, 7.4e4, 1.1e7, 1.7e8", "RPBE": "2.1e3, 1.4e5, 1.7e7, 2.4e8", "fastest_over_slowest": "3.2, 2.5, 1.9, 1.7"}, "hopping along the step's foot": {"prefactor": "1.4e12, 1.4e12, 1.4e12, 1.4e12 (from vibrations of 2.2, 3.0 and 5.3 THz at the site, and 4.8 and 4.9 THz across the saddle)", "r²SCAN+rVV10": "4.5e-4, 5.9e-1, 2.1e3, 2.0e5", "PBEsol": "3.2e-3, 2.8e0, 6.4e3, 4.7e5", "RPBE": "9.4e-2, 4.2e1, 4.4e4, 2.1e6", "fastest_over_slowest": "2.1e2, 71, 21, 11"}, "descending by a hop": {"prefactor": "2.8e12, 2.8e12, 2.8e12, 2.8e12 (from vibrations of 2.9, 3.2 and 6.2 THz at the site, and 3.7 and 5.6 THz across the saddle)", "r²SCAN+rVV10": "7.1e-6, 2.4e-2, 2.6e2, 4.4e4", "PBEsol": "2.5e-5, 6.5e-2, 5.3e2, 7.7e4", "RPBE": "3.3e-4, 5.3e-1, 2.3e3, 2.4e5", "fastest_over_slowest": "47, 22, 9, 5.5"}, "descending by exchange": {"prefactor": "2.6e12, 2.5e12, 2.5e12, 2.5e12 (assumed to be that for hopping on the terrace, so these rates may be tenfold off or more)", "r²SCAN+rVV10": "3.2e5, 7.9e6, 3.0e8, 2.2e9", "PBEsol": "2.0e4, 8.4e5, 6.0e7, 6.5e8", "RPBE": "1.6e5, 4.5e6, 2.0e8, 1.6e9", "fastest_over_slowest": "16, 9.4, 4.9, 3.5"}}, "sites_and_saddles_in_r²SCAN+rVV10": {"terrace site": {"nearest_neighbours_A": "3 Ir at 2.39", "distance_beyond_the_edge's_row_A": -3.81, "height_over_the_edge's_row_A": 1.89, "most_displaced_atom_of_the_slab": "Ir, by 0.16 Å", "adatom's_Bader_charge_e": 1.23, "adatom's_Hirshfeld_moment_muB": 0.0, "change_in_the_work_function_eV": -0.9, "atoms_around_the_adatom_A": "Ta 0.00 0.00 0.00; Ir 1.44 -0.49 -1.84; Ir -1.44 -0.49 -1.84; Ir 0.00 1.93 -1.42; Ir 0.00 -2.77 -2.34; Ir 2.73 1.87 -1.55; Ir -2.73 1.87 -1.55; Ir 0.00 0.72 -3.96"}, "saddle on the terrace": {"energy_over_the_terrace_site_eV": 0.567, "nearest_neighbours_A": "1 Ir at 2.32, 1 Ir at 2.33, 1 Ir at 2.77", "distance_beyond_the_edge's_row_A": -3.36, "height_over_the_edge's_row_A": 1.86, "most_displaced_atom_of_the_slab": "Ir, by 0.19 Å", "adatom's_Bader_charge_e": 1.22, "adatom's_Hirshfeld_moment_muB": 0.0, "change_in_the_work_function_eV": -0.87, "adatom's_rough_share_of_the_motion_along_the_path": 0.9, "atoms_around_the_adatom_A": "Ta 0.00 0.00 0.00; Ir -0.80 1.56 -1.53; Ir 0.74 -1.00 -1.97; Ir 1.95 1.36 -1.42; Ir -2.07 -0.87 -1.88; Ir 0.64 3.69 -1.23; Ir 3.39 -0.88 -1.99; Ir -0.73 0.27 -4.00; Ir -0.73 -3.21 -2.40; Ir -3.47 1.43 -1.60"}, "site at the brink": {"energy_over_the_terrace_site_eV": 0.131, "nearest_neighbours_A": "2 Ir at 2.38, 1 Ir at 2.41", "distance_beyond_the_edge's_row_A": -1.47, "height_over_the_edge's_row_A": 1.85, "most_displaced_atom_of_the_slab": "Ir, by 0.15 Å", "adatom's_Bader_charge_e": 1.21, "adatom's_Hirshfeld_moment_muB": 0.0, "change_in_the_work_function_eV": -0.89, "atoms_around_the_adatom_A": "Ta 0.00 0.00 0.00; Ir 1.45 -0.52 -1.82; Ir -1.45 -0.52 -1.82; Ir 0.00 1.88 -1.50; Ir 0.00 -2.76 -2.30; Ir -2.73 1.80 -1.54; Ir 2.73 1.80 -1.54; Ir 0.00 0.73 -3.93"}, "saddle of the descent by a hop": {"energy_over_the_terrace_site_eV": 1.172, "nearest_neighbours_A": "2 Ir at 2.31", "distance_beyond_the_edge's_row_A": 0.99, "height_over_the_edge's_row_A": 1.59, "most_displaced_atom_of_the_slab": "Ir, by 0.12 Å", "adatom's_Bader_charge_e": 0.97, "adatom's_Hirshfeld_moment_muB": 0.74, "cell's_moment_muB": 0.47, "change_in_the_work_function_eV": -0.8, "adatom's_rough_share_of_the_motion_along_the_path": 0.98, "atoms_around_the_adatom_A": "Ta 0.00 0.00 0.00; Ir 1.45 -0.67 -1.67; Ir -1.45 -0.67 -1.67; Ir 0.00 -2.92 -2.08; Ir 0.00 0.61 -3.60; Ir 4.07 -0.70 -1.75; Ir -4.07 -0.70 -1.75"}, "saddle of the descent by exchange": {"energy_over_the_terrace_site_eV": 0.539, "nearest_neighbours_A": "1 Ir at 2.33, 1 Ir at 2.45, 1 Ir at 2.49", "distance_beyond_the_edge's_row_A": -0.69, "height_over_the_edge's_row_A": 1.32, "most_displaced_atom_of_the_slab": "Ir, by 1.24 Å, with its neighbours 1 Ta at 2.33, 1 Ir at 2.53 Å", "adatom's_Bader_charge_e": 1.37, "adatom's_Hirshfeld_moment_muB": 0.0, "change_in_the_work_function_eV": -0.59, "adatom's_rough_share_of_the_motion_along_the_path": 0.32, "atoms_around_the_adatom_A": "Ta 0.00 0.00 0.00; Ir -0.24 2.12 -0.94; Ir 1.35 -1.34 -1.54; Ir -1.48 -1.31 -1.51; Ir 2.58 0.93 -1.12; Ir -2.73 0.99 -1.15; Ir -0.08 -0.14 -3.53; Ir 1.29 2.22 -3.07; Ir -0.08 -3.60 -1.94; Ir -1.48 2.22 -3.15"}, "site at the step's foot": {"energy_over_the_terrace_site_eV": -1.096, "nearest_neighbours_A": "1 Ir at 2.48, 2 Ir at 2.59, 2 Ir at 2.62", "distance_beyond_the_edge's_row_A": 2.33, "height_over_the_edge's_row_A": -0.06, "most_displaced_atom_of_the_slab": "Ir, by 0.13 Å", "adatom's_Bader_charge_e": 1.41, "adatom's_Hirshfeld_moment_muB": 0.0, "change_in_the_work_function_eV": -0.34, "atoms_around_the_adatom_A": "Ta 0.00 0.00 0.00; Ir 0.00 -1.02 -2.26; Ir 1.37 1.30 -1.77; Ir -1.37 1.30 -1.77; Ir 1.37 -2.21 -0.31; Ir -1.37 -2.21 -0.31; Ir 2.74 -0.99 -2.21; Ir -2.74 -0.99 -2.21; Ir 0.00 3.61 -1.48"}, "saddle along the step's foot": {"energy_over_the_terrace_site_eV": -0.178, "nearest_neighbours_A": "1 Ir at 2.37, 1 Ir at 2.39, 2 Ir at 2.60", "distance_beyond_the_edge's_row_A": 2.19, "height_over_the_edge's_row_A": -0.14, "most_displaced_atom_of_the_slab": "Ir, by 0.22 Å", "adatom's_Bader_charge_e": 1.36, "adatom's_Hirshfeld_moment_muB": 0.0, "change_in_the_work_function_eV": -0.36, "adatom's_rough_share_of_the_motion_along_the_path": 0.91, "atoms_around_the_adatom_A": "Ta 0.00 0.00 0.00; Ir 0.00 -2.37 -0.12; Ir 0.00 1.58 -1.79; Ir 1.38 -0.86 -2.02; Ir -1.38 -0.86 -2.02; Ir -2.73 -2.20 -0.18; Ir 2.73 -2.20 -0.18; Ir 2.73 1.46 -1.77; Ir -2.73 1.46 -1.77; Ir 0.00 -3.25 -2.61"}}, "clean_surface": {"work_function_eV": {"r²SCAN+rVV10": 5.41, "PBEsol": 5.41, "RPBE": 5.15}}, "free_atom": {"moment_muB": {"r²SCAN+rVV10": 3.0, "PBEsol": 3.0, "RPBE": 3.0}}, "notes_on_the_results": {"doubts": ["For the clean slab, the program warned in r²SCAN+rVV10 that it couldn't rule out a lower magnetic state.", "For the terrace site and site at the step's foot, the program warned in r²SCAN+rVV10 that it couldn't confirm the electronic state as the lowest."]}, "run_times": ["r²SCAN+rVV10 relaxation of a bulk metal in the DFT code (1 atoms): 12 s on 8 vCPUs (AMD EPYC).", "r²SCAN+rVV10 relaxation of a clean slab (96 atoms): 2,454 s on 16 vCPUs (AMD EPYC).", "search for sites and paths on the learned potential PET-MAD-S v1.6.0 (97 atoms): 490 s on 8 vCPUs (AMD EPYC).", "r²SCAN+rVV10 single points that steer the search in the DFT code, 8 runs (97 atoms): 388 to 991 s each on 16 vCPUs (AMD EPYC, AMD EPYC 9755, Intel Xeon, Intel Xeon 6975P-C, Intel Xeon Platinum 8488C).", "search for sites and paths on the learned potential PET-OMAD-S v1.0.0, corrected to the DFT points so far, 5 runs (97 atoms): 156 to 280 s each on 8 vCPUs (AMD EPYC, Intel Xeon).", "r²SCAN+rVV10 points that settle a minimum, and its search for lower states, in the DFT code, 3 runs (97 atoms): 5,358 to 7,609 s each on 16 vCPUs (Intel Xeon).", "convergence of a site or saddle in the DFT code, with no result as it ran out of memory, 5 runs: 1,989 to 5,417 s each on 16 vCPUs (AMD EPYC, Intel Xeon).", "r²SCAN+rVV10 points that settle a saddle, and its search for lower states, in the DFT code, 5 runs (97 atoms): 2,095 to 3,585 s each on 32 vCPUs (AMD EPYC, Intel Xeon).", "r²SCAN+rVV10 single point of a clean slab, with the search for lower states, in the DFT code (96 atoms): 2,422 s on 16 vCPUs (AMD EPYC).", "r²SCAN+rVV10 states of a free atom in the DFT code (1 atoms): 64 s on 8 vCPUs (AMD EPYC).", "r²SCAN+rVV10 single points for the adatom's vibrations in the DFT code, 6 runs (97 atoms): 785 to 2,449 s each on 16 vCPUs (AMD EPYC 9755, Intel Xeon 6975P-C).", "PBEsol relaxation of a bulk metal in the DFT code (1 atoms): 8 s on 8 vCPUs (AMD EPYC).", "PBEsol relaxation of a clean slab, 2 runs (96 atoms): 67 to 348 s each on 16 vCPUs (AMD EPYC).", "PBEsol single point of a clean slab, with the search for lower states, in the DFT code (96 atoms): 370 s on 16 vCPUs (AMD EPYC).", "PBEsol states of a free atom in the DFT code (1 atoms): 16 s on 8 vCPUs (AMD EPYC).", "PBEsol points that settle a minimum, and its search for lower states, in the DFT code, 3 runs (97 atoms): 738 to 832 s each on 16 vCPUs (AMD EPYC 9755, Intel Xeon 6975P-C).", "PBEsol points that settle a saddle, and its search for lower states, in the DFT code, 4 runs (97 atoms): 872 to 1,939 s each on 16 vCPUs (AMD EPYC 9755, Intel Xeon 6975P-C).", "RPBE relaxation of a bulk metal in the DFT code (1 atoms): 9 s on 8 vCPUs (AMD EPYC).", "RPBE relaxation of a clean slab, 2 runs (96 atoms): 52 to 372 s each on 16 vCPUs (AMD EPYC).", "RPBE single point of a clean slab, with the search for lower states, in the DFT code (96 atoms): 360 s on 16 vCPUs (AMD EPYC).", "RPBE states of a free atom in the DFT code (1 atoms): 17 s on 8 vCPUs (AMD EPYC).", "RPBE points that settle a minimum, and its search for lower states, in the DFT code, 3 runs (97 atoms): 737 to 853 s each on 16 vCPUs (AMD EPYC 9755, Intel Xeon 6975P-C).", "RPBE points that settle a saddle, and its search for lower states, in the DFT code, 4 runs (97 atoms): 1,104 to 4,848 s each on 16 vCPUs (AMD EPYC 9755, Intel Xeon 6975P-C)."]}